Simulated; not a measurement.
{"formula": "YbAgGe", "space_group": "P-62m", "property": "relaxed structure and ground state", "method": {"name": "r²SCAN+D4", "program": "dft", "in_general": "The crystal is relaxed with density functional theory in a plane-wave PAW code, using r²SCAN+D4, with spin. That is r²SCAN, a meta-GGA functional, with the D4 correction for dispersion forces. DFT starts from a learned potential's guess (PET-MAD or PET-OMat) where that lies near the starting structure, and from the starting structure too where the guess goes far. A few collinear magnetic orders are tried wherever a moment survives, and the relaxation keeps the starting symmetry unless such an order lowers it. All this is at 0 K, for perfectly ordered crystals, without zero-point energy, spin–orbit coupling or a Hubbard U. D4 adds an attraction between pairs of atoms, whose strength goes by their elements, their numbers of neighbours and their estimated charges, and a term for triples. For many elements the pairs' strength can change abruptly with the number of neighbours, which put steps of up to 40 meV per atom in the energies of their measured crystals as we scaled the cells. Such steps turned up with Be, Na, Mg, K, Ca, Cr, Mn, Fe, Co, Ni, Rb, Sr, Tc, Ru, Pd, In, Sn, Cs, Ba, Eu, Re, Os, Tl and Pb, though seldom with some of them. Smaller ones, of up to about 7 meV per atom, also turned up with some of the other elements, most often Mo and W.", "caveats": ["r²SCAN binds trivalent Yb too weakly, by about 0.6 eV for each Yb atom beyond its usual error, and divalent YbCl₂ by 0.4, in our tests against measurement. It also puts Yb's filled 4f levels too high, which narrows the gap of a compound of divalent Yb or closes it."]}, "notes": ["r²SCAN binds trivalent Yb too weakly, by about 0.6 eV for each Yb atom beyond its usual error, and divalent YbCl₂ by 0.4, in our tests against measurement. It also puts Yb's filled 4f levels too high, which narrows the gap of a compound of divalent Yb or closes it."], "caution": "Some of these results are doubtful; see the notes after them.", "values": {"volume_Å3_per_atom": 20.36, "density_g_per_cm3": 9.61, "formation_energy_eV_per_atom": -0.573, "band_gap_eV": 0.0, "magnetic_order": "ferromagnetic", "net_spin_moment_μB_per_formula_unit": 0.42, "largest_atomic_spin_moment_μB": 0.36}, "structure": {"cell": {"a": 7.078, "c": 4.224}, "sites": [["Yb", "3f", 0.4217, 0, 0], ["Ag", "3g", 0.7535, 0, 0.5], ["Ge", "1a", 0, 0, 0], ["Ge", "2d", "1/3", "2/3", 0.5]], "relaxed_in": "r²SCAN+D4", "starting_structure": "a measured one from the Crystallography Open Database", "before_relaxation": {"space_group": "P-62m", "cell": {"a": 7.052, "c": 4.139}, "sites": [["Yb", "3f", 0.4184, 0, 0], ["Ag", "3g", 0.7499, 0, 0.5], ["Ge", "1a", 0, 0, 0], ["Ge", "2d", "1/3", "2/3", 0.5]]}}, "measured": ["Measured at an unlisted temperature: a = 7.052 Å and c = 4.139 Å (Zeitschrift für Kristallographie 212, 58, 1997; COD 8103393). The relaxed volume is 2.8% larger. In the measured cell, the relaxed fractional coordinates put every atom within 0.03 Å of its measured place."], "notes_on_the_results": {"notes": ["Relaxed YbAgGe: space group P-62m, 9 atoms in the primitive cell, 20.36 Å³ per atom, 9.61 g/cm³", "Neighbours: Yb has 5 Ge (1 at 2.98 and 4 at 2.99 Å), 6 Ag (2 at 3.16 and 4 at 3.35 Å) and 4 Yb at 3.67 Å. Ag has 4 Ge (2 at 2.72 and 2 at 2.74 Å), 2 Ag at 3.02 Å and 6 Yb (2 at 3.16 and 4 at 3.35 Å). Ge1 has 6 Ag at 2.74 Å and 3 Yb at 2.98 Å. Ge2 has 3 Ag at 2.72 Å and 6 Yb at 2.99 Å.", "Formation energy: −0.573 eV per atom, from fcc Yb (space group Fm-3m), fcc Ag (space group Fm-3m) and Ge (space group Fd-3m).", "Magnetism: undecided, since the lowest states are too close to rank with confidence. The results here are for one of them, which is ferromagnetic, with a net moment of 0.42 μB per formula unit (μ₀M = 0.081 T). The moments within atomic spheres, whose radii are about 0.4 of each atom's shortest bond and so grow with it, are Yb 0.36 μB. DFT often gives a metal weak moments that the real one lacks, so these may not be real.", "This is the lowest state found from seven collinear starts. On the structure relaxed from parallel spins, rougher runs with fewer k-points give the states these energies in meV per Yb, by the share of Yb–Yb pairs that are opposed: parallel, 0; 2/3 at 3.67 Å, none at 4.22 Å and 2/3 at 5.17 Å, +0.6; 2/3 at 3.67 Å, none at 4.22 Å and none at 5.17 Å, +1.3; no moments, +1.9. With the full k-points, and relaxed only where that promised a gain, the best other state (1/3 at 3.67 Å, none at 4.22 Å and 1/3 at 5.17 Å) lies 0.2 meV per Yb higher. The list leaves out further states, from +2.5 up.", "Band gap (r²SCAN+D4): none, so it is a metal. The density of states at the Fermi level, averaged over about 0.1 eV, is 1.72 per eV per atom. Its spin polarisation is 72%, in favour of the minority spin."]}, "run_times": {"this_calculation": ["r²SCAN+D4 single point, 10 runs: from 16 s (9 atoms, 225 k-points, light settings) to 6.1 min (9 atoms, 576 k-points, spin-polarised) on 4 vCPUs, summing to 27 min.", "r²SCAN+D4 single point, 5 runs (spin-polarised): from 1.7 min (9 atoms, 225 k-points, light settings) to 10 min (9 atoms, 576 k-points) on 16 vCPUs, summing to 30 min.", "r²SCAN+D4 single point (18 atoms, 288 k-points, spin-polarised): 25 min on 32 vCPUs (AMD EPYC).", "r²SCAN+D4 relaxation (9 atoms, 225 k-points, spin-polarised, 8 steps): 2.0 min on 16 vCPUs (AMD EPYC).", "r²SCAN+D4 single point, with its SCF unconverged, 2 runs (spin-polarised): 3.1 min (9 atoms, 576 k-points) and 24 min (18 atoms, 288 k-points) on 16 vCPUs.", "r²SCAN+D4 single point with band energies (9 atoms, 576 k-points, bands at 134 k-points, spin-polarised): 2.3 min on 16 vCPUs (Intel Xeon).", "Together these used 31 vCPU-hours."]}}